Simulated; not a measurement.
{"formula": "Li2VCl4", "space_group": "Cmmm", "property": "magnetic ground state among collinear orders", "method": {"name": "r²SCAN+U (U = 1 eV on V)", "program": "dft", "known_error": "On oxides and halides with a U in our tests, it told rightly whether a magnet has a net moment or is an antiferromagnet in 158 of 184, missed measured ordered moments by 0.3 μB on average, and gave an order to 10 of 11 that really have none. Its competing phases and elements may have used any of our builds. Put on one zero, their energies agreed within 0.13 meV per atom in nine of ten, but about one magnetic run in fifty ended in another state."}, "notes": ["The moments are spins alone, and a site's is that within a sphere whose radius is about 0.4 of its atom's shortest bond.", "In our tests on five chlorides and bromides, the gap in r²SCAN with a U was up to 1.5 eV too narrow."], "caution": "Some of these results are doubtful; see the notes after them.", "structure": {"cell": {"a": 7.277, "b": 10.356, "c": 3.606}, "sites": [["Li", "4e", 0.25, 0.25, 0], ["V", "2c", 0.5, 0, 0.5], ["Cl", "4g", 0.2621, 0, 0], ["Cl", "4j", 0, 0.2593, 0.5]], "relaxed_in": "r²SCAN+U (U = 1 eV on V)", "starting_structure": "a calculated one from the Alexandria database"}, "values": {"magnetic_order": "antiferromagnetic", "kind_of_order_is_decided_in_this_method": true, "net_moment_μB_per_formula_unit": 0.0, "site_moments_μB": {"V": [2.49, -2.49]}, "list_of_orders": [{"order": "the ground state's order (spins opposed in all of the V–V pairs at 3.64 Å, none at 6.31 Å, none at 7.26 Å and 4/5 at 7.28 Å)", "energy_meV_per_magnetic_atom": -12.1}, {"order": "spins opposed in all of the V–V pairs at 3.64 Å, 1/4 at 6.31 Å, half at 7.26 Å and 3/5 at 7.28 Å", "energy_meV_per_magnetic_atom": -12.0}, {"order": "spins opposed in all of the V–V pairs at 3.64 Å, half at 6.31 Å, all at 7.26 Å and 2/5 at 7.28 Å", "energy_meV_per_magnetic_atom": -12.0}, {"order": "spins opposed in all of the V–V pairs at 3.64 Å, half at 6.31 Å, none at 7.26 Å and 2/5 at 7.28 Å", "energy_meV_per_magnetic_atom": -11.9}, {"order": "parallel spins", "energy_meV_per_magnetic_atom": 0}]}, "ground_state": {"method": "r²SCAN+U", "program": "dft", "energy_above_hull_meV_per_atom": 0}, "notes_on_the_results": {"notes": ["By their coarse meshes of k-points, the list's energies can be several meV off.", "Spins are opposed in all of the V–V pairs at 3.61 Å. The spins form alternating (001) layers, 3.6 Å apart.", "This is the lowest state found from 11 collinear starts. The list's distances and energies, per V, are from rougher runs with fewer k-points, on the structure relaxed from parallel spins. With the two compared states relaxed and with the full k-points, this state lies 14.5 meV per V below parallel spins. The list leaves out further states, from −11.8 up."]}}